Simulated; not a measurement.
{"fragment": "W(CH3)6", "formula": "WC6H18", "face": "tetragonal WSi₂(112)", "about": "Part of a network of reactions for the thermal atomic layer deposition of WSi2 on itself. The slab was cut from the crystal at rev-vdW-DF2's lattice (a = 3.226, c = 7.858 Å), and is 8.4 Å thick, with its lowest 57% of atoms held and Si outermost. In rev-vdW-DF2 it had the lowest surface energy of 19 endings of 9 low-index faces that aren't polar, each in its smallest cell, at chemical potentials midway between those of the film's equilibria with its two neighbouring solids. In rev-vdW-DF2's tests of this slab with Cl, CO and an adatom, a finer k-mesh than the energies' moved an energy of adsorption by up to 0.005 eV (0.3%), a wider cell (where the site was the same) by 0.04 eV (2.4%), and more held layers by 0.09 eV (5.5%), where the percentages are of those energies' mean size. Its outer atoms shift off their symmetric places, in patterns that lie within 0.02 eV a cell of one another. The film is taken to be this form of the crystal, though it may grow in another, or be amorphous.", "method": "Plane-wave PAW DFT. rev-vdW-DF2 made the structures and vibrations, from starts that learned potentials proposed, and r²SCAN+rVV10, optB88-vdW and RPBE are single points on those structures. optB88-vdW is close kin to rev-vdW-DF2, so their agreement shows little, and RPBE has no dispersion, so it binds large fragments too weakly. A star marks what is adsorbed. Each fragment is alone in its cell on a clean face, where a film that grows is crowded and rough. Energies are electronic, with no zero-point energy unless they say so. The slab is W24Si60, with its lowest 48 atoms held, in a cell of 1.24 nm² by 27.5 Å, with a dipole correction. Its k-mesh is 2×2 shifted for structures and 3×3 for energies, which are extrapolated from a Gaussian smearing of 0.2 eV. Each energy had a search for lower electronic states. rev-vdW-DF2's also tested for a magnet, and the other methods have spin only where it found one. Free molecules and solids were relaxed in rev-vdW-DF2 too, in cells and meshes of their own, and each method has one cutoff for them and the slab. Atoms count as bonded within 1.22 times the sum of their covalent radii plus 0.1 Å, and hollows of different stacking aren't told apart. Wavenumbers are with the slab held still, so by the reduced mass the stretch of a bond to one of its atoms is too low, by up to about half where that atom is much the lighter.", "search": "The learned potential PET-MAD relaxed 112 starts, which were made by bringing the free molecule down onto the face, so a form that lies behind a barrier isn't among them. It then tried 96 changes to the lowest. Another learned potential relaxed 144 more starts. DFT relaxed 5 of the proposed structures. Its metal stayed off the slab. ", "known_errors": ["Against 9 binding energies of H, O and small molecules on Ru, Rh and Ir, derived from measurements, the mean absolute error was 0.33 eV (29% of the mean size) in rev-vdW-DF2, 0.49 (43%) in r²SCAN+rVV10, 0.33 (29%) in optB88-vdW and 0.29 (25%) in RPBE. In rev-vdW-DF2, all of them were too strong. RPBE's error is mostly that of NH₃ and two alkanes, which it binds too weakly or not at all. In rev-vdW-DF2, 7 differences between them of over 0.2 eV (0.61 on average) were 25% off, and 100% had the right sign. So rev-vdW-DF2 missed our pass mark (0.2 eV and 25%, with differences under 50% off and 85% right in sign). Trends between faces are barely tested. No measured case had a halogen, a precursor or a large ligand, or was on Mo or a compound.", "In all 26 whole reactions that were checked against tabulated enthalpies (of metal halides, carbonyls and RuO₄), all four methods put the way from the gaseous precursor to the film too far uphill, by a mean 1.6 to 1.9 eV a molecule (47% to 57% of the mean size). Their spread doesn't show this error, and how it's shared among the steps is unknown.", "A random 75 early fragments were searched again, about three times as hard and from another seed. In rev-vdW-DF2 that found a state over 0.1 eV lower (3% of a mean formation energy) in 6 of them, by at most 0.8 eV. The larger ones among them had had about 50 to 65 starts on PET-MAD, where later ones have 112."], "first_starts_that_became_something_else_on_PET-MAD": {"W(CH3)5* + CH3*": 8}, "adsorption_energy_eV": {"reaction": "W(CH3)6(g) → W(CH3)6*", "rev-vdW-DF2": -0.59, "r²SCAN+rVV10": -0.6, "optB88-vdW": -0.73, "RPBE": 0.37, "range": "1.10 eV, 192% of their mean size (0.14 eV without RPBE)", "signs": "differ, but only by RPBE's"}, "formation_energy_eV": {"reaction": "W(solid) + 6 CH4(g) → W(CH3)6* + 3 H2(g)", "rev-vdW-DF2": 6.65, "r²SCAN+rVV10": 6.89, "optB88-vdW": 6.27, "RPBE": 8.18, "range": "1.91 eV, 27% of their mean size (0.62 eV without RPBE)", "signs": "agree"}, "desorption": {"about": "Whole, by detailed balance with an ideal gas, assuming that every collision sticks with no barrier, on 15 sites a nm². It may react sooner. The adsorbate's atoms vibrate harmonically on a rigid slab, with imaginary modes and those under 50 cm⁻¹ raised to that, which understates the entropy of what is loosely bound.", "°C": [200, 300, 400], "rev-vdW-DF2_zero_point_change_on_adsorbing_eV": -0.0, "free_energy_of_adsorption_at_10_Pa_eV": {"rev-vdW-DF2": [0.67, 0.92, 1.17], "r²SCAN+rVV10": [0.66, 0.91, 1.16], "optB88-vdW": [0.53, 0.78, 1.03]}, "log10_rate_constant_per_s": {"rev-vdW-DF2": [10.8, 11.8, 12.4], "r²SCAN+rVV10": [10.7, 11.6, 12.3], "optB88-vdW": [9.3, 10.5, 11.3], "range": [1.5, 1.3, 1.1]}, "unbound_at_this_structure_or_too_weakly_bound_for_a_rate_in": ["RPBE"]}, "in_rev-vdW-DF2": {"bonded": "no bond to the slab", "bonds_to_the_slab_Å": "none, and the nearest contact is 2.94 Å", "own_bonds_Å": {"W1–C2": 2.13, "W1–C6": 2.13, "W1–C10": 2.18, "W1–C14": 2.19, "W1–C18": 2.19, "W1–C22": 2.13}, "bader_charge_e": -0.08, "bader_charges_e": {"W1": 1.99, "C2": -0.39, "C6": -0.38, "C10": -0.27, "C14": -0.27, "C18": -0.27, "C22": -0.36}, "work_function_eV": {"clean": 4.63, "with_it": 4.66}, "largest_move_of_a_slab_atom_Å": 0.04, "wavenumbers_cm-1": "17 19 28 36 51 70 80 139 166 173 202 213 215 223 231 235 278 290 355 356 395 430 437 486 488 490 533 553 596 614 623 666 676 713 720 724 800 801 814 1151 1156 1166 1169 1174 1214 1347 1357 1358 1364 1374 1378 1382 1387 1397 1408 1421 1426 2873 2880 2884 2888 2900 2919 2954 2957 2963 2967 2986 2995 3013 3016 3030 3034 3035 3048", "poses_and_their_eV_above_it_on_the_structures_mesh": [["no bond to the slab", 0.0], ["no bond to the slab", 0.02]], "structure_Å": "W1 0.00 0.00 3.85; C2 1.80 -0.58 2.87; H3 2.27 0.38 2.57; H4 1.76 -1.25 2.00; H5 2.46 -1.05 3.63; C6 -0.51 1.80 2.83; H7 0.48 2.23 2.54; H8 -0.97 2.49 3.56; H9 -1.14 1.76 1.94; C10 -0.82 -0.76 5.72; H11 -1.60 -1.52 5.64; H12 0.02 -1.17 6.30; H13 -1.21 0.11 6.27; C14 -0.29 -2.14 3.46; H15 -0.32 -2.25 2.36; H16 -1.19 -2.61 3.87; H17 0.60 -2.68 3.83; C18 -2.14 -0.22 3.42; H19 -2.22 -0.28 2.32; H20 -2.65 -1.09 3.84; H21 -2.66 0.69 3.75; C22 1.09 1.07 5.33; H23 1.76 1.71 4.73; H24 1.71 0.44 5.98; H25 0.47 1.72 5.96"}, "run_times": ["a search for a fragment's poses with the learned potential PET-MAD (109 atoms): 964 s on 16 vCPUs (AMD EPYC).", "relaxations with a learned potential, and not DFT (109 atoms): 29 s on one shared H100.", "rev-vdW-DF2 relaxation of a slab, 6 runs (84 to 109 atoms): 26 to 587 s each on 16 vCPUs (AMD EPYC, Intel Xeon).", "rev-vdW-DF2 single point on a slab, with a search for lower electronic states, 3 runs (84 to 109 atoms): 15 to 329 s each on 16 vCPUs (AMD EPYC).", "r²SCAN+rVV10 single point on a slab, with a search for lower electronic states, 2 runs (84 to 109 atoms): 90 to 174 s each on 16 vCPUs (AMD EPYC).", "optB88-vdW single point on a slab, with a search for lower electronic states, 2 runs (84 to 109 atoms): 30 to 78 s each on 16 vCPUs (AMD EPYC).", "RPBE single point on a slab, with a search for lower electronic states, 2 runs (84 to 109 atoms): 37 to 39 s each on 16 vCPUs (AMD EPYC, Intel Xeon).", "rev-vdW-DF2 force constants of an adsorbate by finite differences in the DFT code, 5 runs (109 atoms): 371 to 649 s each on 16 vCPUs (AMD EPYC)."]}